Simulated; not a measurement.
{"formula": "V5Mn6Al", "space_group": "Immm", "property": "magnetocrystalline anisotropy and orbital moments", "method": {"name": "r²SCAN with spin–orbit coupling, in the projected form, by second variation, summed by tetrahedra, without the spins' canting", "program": "dft", "known_error": "On 20 ferromagnetic metals in our tests, given their measured structures and orders, it had the measured easy direction for 16 and the anisotropy constant within a factor of two for 10, but another order can reverse its sign. r²SCAN has no unique form for spins that can tilt. On 60 random magnets with small cells, in the DFT code but with smearing, older PAW data and coarser k-meshes, the spin–orbit part in its multicollinear form, which we trust less, differed from the projected form's by a median of 21%, and had the other sign for 6."}, "notes": ["The anisotropy field is 2K/M, the magnetic hardness is √(K/μ₀M²), and the bound on the energy product is for a coercivity as large as that field.", "The anisotropy is for 0 K, and includes the dipolar energy. We haven't tested the orbital moments against measurements.", "The remaining notes are on the crystal's structure and ground state.", "r²SCAN can give a metal moments that are too large, or that the real one lacks, and can choose the wrong order.", "r²SCAN's large moments on V made several metals' volumes over 5% too large in our tests."], "caution": "Some of these results are doubtful; see the notes after them.", "structure": {"cell": {"a": 4.221, "b": 5.979, "c": 12.67}, "sites": [["V", "2a", 0, 0, 0], ["V", "4i", 0, 0, 0.339], ["V", "4j", 0.5, 0, 0.1681], ["Mn", "4h", 0, 0.2571, 0.5], ["Mn", "8l", 0, 0.2476, 0.1683], ["Al", "2d", 0.5, 0, 0.5]], "relaxed_in": "r²SCAN", "starting_structure": "a calculated one from the Alexandria database"}, "values": {"anisotropy_constant_MJ_per_m3": 0.017, "anisotropy_energy_meV_per_magnetic_atom": 0.0016, "easy_axis": "b", "hard_axis": "c", "direction_is_clear_of_the_k_point_error": true, "anisotropy_field_T": 0.14, "magnetic_hardness_parameter": 0.49, "bound_on_the_energy_product_kJ_per_m3": 18, "spin_magnetisation_T": 0.3, "orbital_moments_μB": {"spins along b": {"V1": -0.023, "V2": -0.022, "V3": -0.024, "Mn1": 0.011, "Mn2": 0.01}, "spins along a": {"V1": -0.022, "V2": -0.023, "V3": -0.024, "Mn1": 0.011, "Mn2": 0.01}}}, "ground_state": {"method": "r²SCAN", "program": "dft", "energy_above_hull_meV_per_atom": 0, "magnetic_order": "ferrimagnetic"}, "notes_on_the_results": {"notes": ["In the calculated order, spins are opposed in all of the Mn1–V2 pairs at 2.55 Å and in all of the Mn1–V1 pairs at 2.56 Å. An element's sites are numbered as they come in the structure. The real crystal's pattern can be another.", "Spin–orbit coupling is added to the collinear state by second variation. In r²SCAN the spin moments within atomic spheres are V1 −1.98, V2 −2.02, V3 −2.03, Mn1 2.76, Mn2 2.80, Al −0.10 μB. The magnetic atoms are taken to be those of V1, V2, V3, Mn1 and Mn2.", "The easiest direction is b. Spins along a cost 0.0016 meV per magnetic atom more, and along c, the hardest, 0.0068. The barrier between the first two is K = 0.0172 MJ/m³, to within about 0.0042 from the k-points and how they are summed.", "In meV per magnetic atom, the energy along a less that along b is made of +0.0012 from spin–orbit coupling in second variation with smearing, −0.0003 from removing the smearing and +0.0007 from the dipolar fields between the atoms (without a sample's shape). Half the change in each element's spin–orbit energy is V +0.0032, Mn −0.0019, Al −0.0001. That splits what two elements cause together equally between them, and would add up to the first part if second order were exact.", "Orbital moments are means over a site's atoms, projected on orthogonalised (Löwdin) atomic orbitals, in second variation, and positive where parallel to the atom's spin.", "The elements' parts nearly cancel, so second variation may be far off a self-consistent result.", "The dipolar part is summed over the spin density of the run without spin–orbit coupling. It leaves out each atom's field on itself, taking an atom to be all the points that lie nearest to it. With touching spheres as the atoms, it would be +0.0009 meV per magnetic atom, in place of +0.0007.", "In its projected form, r²SCAN sees the spin density only along the direction that is being tested, so a tilt of the spins away from that direction has no exchange field. Symmetry lets the spins cant when they lie along some of these directions. The projected form leaves out the energy of that canting, which can exceed the whole anisotropy, and reverse its sign.", "The finest k-mesh has 1,944 points. The directions' energies are summed on it by tetrahedra, which have no smearing but converge more slowly with the k-mesh. The density, the spin and orbital moments and the elements' shares have a Gaussian smearing of 0.1 eV. The PAW data and the cutoff, of 528 eV, are the defaults of the DFT code."]}, "run_times": {"this_property": ["r²SCAN single point (12 atoms, 243 k-points, spin-polarised): 28 s on 4 vCPUs (Intel Xeon).", "NumPy and SciPy, dipolar sum over the spin density: 6 s on 4 vCPUs (Intel Xeon).", "r²SCAN single point with force-theorem magnetic anisotropy, continued from the converged state (12 atoms, 243 k-points, 1,944-point k-mesh for the non-self-consistent bands, spin-polarised): 5.9 min on 4 vCPUs (Intel Xeon).", "Together these used 26 vCPU-minutes."]}}